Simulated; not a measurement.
{"molecule": "PdCl2(tmeda)", "what": "The cross section and rate for the ionisation of dichloro(tetramethylethylenediamine)palladium by electrons, with its polarisability, in the gas", "formula": "C6H16Cl2N2Pd", "ligands": {"tmeda": "tetramethylethylenediamine"}, "about": "Each species is calculated as one molecule in vacuum, in its lowest form found. Molecules are chosen to fill series, and some have never been made.", "series": ["The ions of MCl2(tmeda), in the gas", "The ions of PdCl2L (L neutral), in the gas"], "method": {"structure": "The lowest form found of the neutral, a singlet, from starts that the learned potential OrbMol-v2 proposed. It was relaxed in ωB97X-D3(BJ), in PySCF.", "cross_section": "The binary-encounter-Bethe (BEB) model of Kim and Rudd (Phys. Rev. A 50, 3954), a formula with no fitted constant, on the binding and kinetic energies of Hartree–Fock orbitals from PySCF 2.15.1. Those are in def2-TZVP. The level with the largest share (82%) of the orbital that ωB97X-D3(BJ)'s ion lacks is moved to ωB97M-V's vertical ionisation energy, as is any that lies above that, and the others keep Hartree–Fock's energies, which are often too deep. The rates depend strongly on those levels, so they're rougher than the peak. It's the total over all the ions that a collision gives, but leaves out excitation followed by autoionisation. Orbitals of like energies are listed together. Atoms beyond Ne have that basis uncontracted, and SBKJC core potentials, after Huo and Kim (Chem. Phys. Lett. 319, 576). Ionisation from those cores is left out.", "on_G₀W₀'s_levels": "The same sum, on ωB97X-D3(BJ)'s orbitals in that basis, with their binding energies from PySCF's G₀W₀ (density-fitted, by analytic continuation), and with no level moved. Each estimates a band of the photoelectron spectrum, without spin–orbit coupling, though beyond about 20 eV a real band often breaks up into satellites. Levels that DFT puts deeper than 40 eV only keep DFT's energies, and are marked so. A level's make-up is Löwdin's, in the free atoms' orbitals.", "dipole_and_polarisability": "ωB97M-V without its VV10 term, in PySCF, with all electrons in x2c-TZVPPall and diffuse functions. The polarisability is the electronic part alone, from the dipole in small static fields."}, "checks_against_measurements": ["On 1 measured peak cross section of a transition metal's compound, BEB on Hartree–Fock's levels is off by 0.30 Å² (2.0%), but that is too few to judge. BEB on G₀W₀'s levels is off by 9.7%.", "The rates, and the cross sections away from the peak, aren't checked.", "On 23 measured first photoelectron bands of transition metals' compounds (mostly closed shells), G₀W₀ is off by a mean of 0.25 eV (2.6%) and at most 0.7 eV, which passes the limit of 5% that was set beforehand. Their deeper levels aren't checked.", "On 16 measured polarisabilities (of hydrides, halides, three metallocenes and OsO4), ωB97M-V is off by a mean of 0.31 Å³ (3.6%), which passes the limit of 6% that was set beforehand, as do its trends. It had no case like this one, so this counts as unchecked."], "doubts": ["Some of these results are doubtful; see the notes after them."], "vertical_ionisation_energy_eV": {"ωB97M-V": 8.45, "PBE0-D3(BJ)": 8.07, "r²SCAN-D4": 7.78, "B2GP-PLYP-D3(BJ)": 8.07}, "Hartree–Fock_orbitals_[binding_eV,kinetic_eV,electrons]": [[9.7, 25.8, 2], [9.7, 31.6, 2, "moved to the ionisation energy"], [10.1, 32.3, 4], [10.9, 43.9, 2], [11.3, 31.6, 2], [11.6, 48.3, 2], [13.4, 44.2, 2], [13.5, 74.4, 4], [14.2, 52.5, 2], [14.5, 40.0, 4], [14.8, 70.1, 2], [14.9, 37.3, 2], [15.1, 31.9, 4], [15.6, 30.8, 2], [16.2, 30.3, 4], [16.6, 30.1, 2], [17.5, 33.1, 2], [18.2, 32.5, 4], [19.0, 32.8, 2], [19.6, 28.6, 4], [22.6, 37.9, 2], [23.9, 38.5, 2], [25.6, 38.1, 2], [26.6, 16.4, 2], [26.8, 19.2, 2], [27.0, 34.5, 4], [29.0, 38.6, 2], [34.8, 47.7, 2], [35.5, 45.0, 2], [70.1, 70.8, 6], [109.7, 44.9, 2], [307.2, 435.9, 12], [425.6, 602.0, 4]], "BEB_cross_section_Å²": {"10 eV": 0.356, "12 eV": 1.77, "15 eV": 4.53, "20 eV": 10.7, "30 eV": 20.3, "50 eV": 28.8, "70 eV": 30.8, "100 eV": 30.2, "200 eV": 24.3, "500 eV": 14.4, "1000 eV": 8.79}, "its_peak": {"eV": 77, "Å²": 30.9}, "BEB_rate_coefficient_for_Maxwellian_electrons_m³_per_s": {"kT = 2 eV": {"value": 9e-16, "with_the_methods'_highest_and_lowest_ionisation_energies": [9e-16, 1.1e-15]}, "kT = 3 eV": {"value": 6.6e-15, "with_the_methods'_highest_and_lowest_ionisation_energies": [6.6e-15, 7.4e-15]}, "kT = 5 eV": {"value": 4.1e-14, "with_the_methods'_highest_and_lowest_ionisation_energies": [4.1e-14, 4.3e-14]}, "kT = 10 eV": {"value": 2.1e-13, "with_the_methods'_highest_and_lowest_ionisation_energies": [2.1e-13, 2.1e-13]}}, "on_G₀W₀'s_levels": {"G₀W₀_levels_[binding_eV,kinetic_eV,electrons,make-up]": [[8.6, 44.3, 4, "73% Cl 3p, 24% Pd 4d"], [8.8, 65.5, 2, "67% Pd 4d"], [8.9, 30.9, 2, "88% Cl 3p"], [8.9, 41.3, 2, "74% Cl 3p, 23% Pd 4d"], [10.3, 35.5, 4, "56% Cl 3p, 25% N 2p"], [10.5, 61.6, 4, "69% Pd 4d, 28% Cl 3p"], [11.3, 61.5, 2, "69% Pd 4d, 25% Cl 3p"], [12.3, 45.5, 4, "29% Pd 4d, 20% N 2p"], [13.5, 36.8, 4, "54% C 2p, 30% H 1s"], [13.9, 37.3, 2, "50% C 2p, 25% H 1s"], [14.1, 31.5, 4, "55% C 2p, 38% H 1s"], [14.5, 31.5, 2, "57% C 2p, 34% H 1s"], [14.9, 28.7, 2, "59% C 2p, 35% H 1s"], [15.2, 31.0, 4, "59% C 2p, 29% H 1s"], [16.1, 34.3, 2, "45% C 2p, 25% H 1s"], [16.7, 33.1, 4, "47% C 2p, 24% N 2p"], [17.2, 32.9, 2, "51% C 2p, 28% N 2p"], [17.9, 29.1, 4, "50% C 2p, 22% H 1s"], [20.2, 38.9, 2, "32% H 1s, 27% C 2p"], [21.3, 39.1, 2, "31% H 1s, 24% C 2s"], [22.3, 17.7, 2, "85% Cl 3s"], [22.4, 15.4, 2, "87% Cl 3s"], [22.5, 38.4, 2, "38% C 2s, 24% H 1s"], [23.8, 37.5, 4, "45% C 2s, 29% H 1s"], [25.3, 39.7, 2, "49% C 2s"], [29.6, 48.7, 2, "46% N 2s, 22% C 2s"], [30.2, 45.7, 2, "41% N 2s, 29% C 2s"], [60.8, 71.0, 6, "99% Pd 4p", "DFT's"], [96.1, 45.5, 2, "99% Pd 4s", "DFT's"], [281.1, 435.5, 12, "99% C 1s", "DFT's"], [394.5, 601.5, 4, "100% N 1s", "DFT's"]], "BEB_cross_section_Å²": {"10 eV": 0.903, "12 eV": 3.06, "15 eV": 7.05, "20 eV": 14.7, "30 eV": 25.8, "50 eV": 34.9, "70 eV": 36.8, "100 eV": 35.7, "200 eV": 28.4, "500 eV": 16.7, "1000 eV": 10.1}, "its_peak": {"eV": 73, "Å²": 36.8}, "BEB_rate_coefficient_for_Maxwellian_electrons_m³_per_s": {"kT = 2 eV": 1.5e-15, "kT = 3 eV": 1e-14, "kT = 5 eV": 5.7e-14, "kT = 10 eV": 2.7e-13}, "agreement": "Its first level, at 8.54 eV, is 1% above ωB97M-V's vertical ionisation energy without its spin–orbit shift. Its peak is 19% above that on Hartree–Fock's levels, and its rate at kT = 3 eV is 53% above theirs."}, "in_ωB97M-V": {"dipole_moment_D": 11.29, "mean_polarisability_Å³": 23.1}, "atoms_in_ωB97X-D3(BJ)_Å": "Pd 0.000 0.000 0.000; Cl 1.650 0.746 1.367; Cl -1.250 1.859 0.363; C 2.207 -1.513 -1.190; N 1.034 -1.803 -0.341; C 1.490 -2.452 0.906; C 0.064 -2.686 -1.028; C -0.764 -1.897 -2.021; N -1.426 -0.752 -1.355; C -1.833 0.238 -2.374; C -2.617 -1.177 -0.592; H 2.760 -2.444 -1.414; H 2.852 -0.808 -0.652; H 1.889 -1.043 -2.129; H 2.198 -1.787 1.411; H 0.629 -2.607 1.569; H 1.964 -3.423 0.675; H -0.586 -3.124 -0.258; H 0.587 -3.520 -1.531; H -1.513 -2.548 -2.509; H -0.119 -1.491 -2.812; H -0.941 0.608 -2.897; H -2.312 1.085 -1.870; H -2.526 -0.227 -3.098; H -2.338 -1.924 0.161; H -3.377 -1.604 -1.271; H -3.021 -0.298 -0.074", "notes_on_the_results": {"doubts": ["ωB97M-V lies 0.38 eV outside the other functionals' range for the vertical ionisation energy, so the main value is unsure. In smaller compounds of transition metals where it did so, CCSD(T) usually lay towards the others."]}, "run_times": ["ωB97X-D3(BJ) relaxations of a neutral species, with its vibrations, and its single points in four functionals and with spin–orbit coupling, and its ions at that structure, its Hartree–Fock orbitals and its dipole in small fields, in PySCF (27 atoms): 1,991 s on 16 vCPUs (AMD EPYC).", "ωB97X-D3(BJ) single points of a neutral and its cation, with the neutral's Hartree–Fock orbitals and G0W0 levels, in PySCF (27 atoms): 508 s on 16 vCPUs (AMD EPYC)."]}